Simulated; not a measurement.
{"formula": "Ge4Se3S", "space_group": "P-1", "property": "a dopant's or impurity's charge states, levels and formation energy", "of": {"defect": "Br on Se's site", "site": ["Se", "2i", 0.2975, 0.8064, 0.8498]}, "series": ["Guests on Se's site in Ge4Se3S (P-1)", "Br on Se's site in different crystals"], "results": {"r²SCAN+rVV10": {"method": {"name": "r²SCAN+rVV10 supercell at one k-point, searched from several starting structures in PBEsol, corrected for its size, and set against HSE06's band edges, with the energies of the states that are stable or nearly so from a larger supercell of 144 atoms at four k-points", "program": "VASP 6.6.1 for the supercells and the alignment of the band edges, and our DFT code for the host's permittivities, gap in HSE06 and competing phases, with our own scripts for the search, the relaxations and the size correction", "known_error": "As it's run here, 16 levels of single donors were 0.12 eV from measured ones on average, or 39% of their mean depth. It gave no value for 4 more, which may be the harder ones. The tests of the method as it's run here weren't blind: the calculation, and our rules for which values count, were refined after results on those cases had been seen, though nothing was fitted to them. With earlier builds and no larger supercell, a blind test missed our pass mark on 20 donors, whose depths were 0.15 eV from measured ones on average (75% of the mean depth). Formation energies were checked only for 8 interstitial 3d metals in Si, and were 0.43 eV (16%) from measured ones on average, and mostly too low.", "formation_energies": "They are VASP's, all raised by 0.01 eV, which is our DFT code's difference from it on single points at a charge of +1, each with its own elements. That is because VASP's PAW files here are lighter."}, "values": {"host_band_gap_in_HSE06_eV": 1.46, "stable_charges": [1, -1], "transition_levels": [{"charges": "+1/-1", "above_valence_band_eV": 1.33, "below_conduction_band_eV": 0.12}], "formation_energy_with_fermi_level_at_valence_band_top_eV": {"+1": 0.25, "-1": 2.91}, "formation_energy_with_fermi_level_in_mid_gap_eV": 0.98, "growth_for_these_energies": {"favours_the_defect": "most", "chemical_potentials_from_elements_at_0_K_eV": {"Br": -1.08, "Se": -0.48}, "in_equilibrium_with": ["the phases into which the crystal would decompose, in its place", "Br₂ gas at 1000 K and 1 bar", "elemental Ge", "solid GeSe from Alexandria"]}}, "bader_charges": {"method": "Bader's partition of r²SCAN+rVV10's density in our DFT code, on VASP's structures and spins, in units of e. They are usually much smaller than formal charges.", "by_the_cell's_charge": {"+1": {"guest": -0.51, "atom_that_it_replaces": -0.68, "nearest_neighbours": [{"element": "Ge", "count": 2, "mean_charge": 0.79, "in_the_perfect_crystal": 0.71}]}, "−1": {"guest": -0.58, "atom_that_it_replaces": -0.68, "nearest_neighbours": [{"element": "Ge", "count": 1, "mean_charge": 0.79, "in_the_perfect_crystal": 0.74}]}}}, "second_code": {"method": "Our DFT code repeated the stable states in r²SCAN+rVV10 as single points on VASP's structures and spins, with its own PAW files and its own energies of the elements. It then searched each for a lower electronic state, with the spin free and the atoms held. The structures, the band edges, any change in a larger supercell and any hydrogen-like estimate are taken from the first calculation, so those aren't checked.", "levels_above_valence_band": {"(+1/−1)": {"VASP_eV": 1.33, "dft_eV": 1.34, "difference_as_percent_of_the_gap": 1.0}}, "formation_energy_from_the_elements_in_mid_gap": {"VASP_eV": 0.37, "dft_eV": 0.38, "difference_as_percent": 2.4}, "search_by_charge": {"+1": "It found no state more than 0.05 eV lower.", "−1": "It found no state more than 0.05 eV lower."}}}, "HSE06": {"method": {"name": "HSE06 supercell at one k-point, with the atoms relaxed from where r²SCAN+rVV10 left them after a search in PBEsol, and corrected for its size, with r²SCAN+rVV10's changes of energy in a larger supercell of 144 atoms at four k-points", "program": "Our DFT code, after the semilocal runs in VASP 6.6.1, with our own scripts for the search, the relaxations and the size correction", "known_error": "As it's run here, 19 levels of single donors were 0.10 eV from measured ones on average, or 32% of their mean depth. It gave no value for 1 more, which may be the harder ones. The tests of the method as it's run here weren't blind: the calculation, and our rules for which values count, were refined after results on those cases had been seen, though nothing was fitted to them. With an earlier build of VASP, no larger supercell and the atoms held, a blind test missed our pass mark on 20 donors, whose depths were 0.13 eV from measured ones on average (59% of the mean depth)."}, "values": {"host_band_gap_eV": 1.47, "stable_charges": [1, -1], "further_charges_may_be_stable": true, "transition_levels": [{"charges": "+1/-1", "above_valence_band_eV": 1.39, "below_conduction_band_eV": 0.08}]}}, "DD-RSH-CAM": {"method": {"name": "DD-RSH-CAM supercell at one k-point, with the atoms relaxed from where r²SCAN+rVV10 left them after a search in PBEsol, and corrected for its size, with r²SCAN+rVV10's changes of energy in a larger supercell of 144 atoms at four k-points", "program": "Our DFT code, after the semilocal runs in VASP 6.6.1, with our own scripts for the search, the relaxations and the size correction", "known_error": "As it's run here, 20 levels of single donors were 0.15 eV from measured ones on average, or 50% of their mean depth, and mostly too deep. The tests of the method as it's run here weren't blind: the calculation, and our rules for which values count, were refined after results on those cases had been seen, though nothing was fitted to them. With an earlier build of VASP, no larger supercell and the atoms held, a blind test missed our pass mark on 17 donors, whose depths were 0.19 eV from measured ones on average (79% of the mean depth)."}, "values": {"host_band_gap_eV": 1.41, "stable_charges": [1, -1], "further_charges_may_be_stable": true, "transition_levels": [{"charges": "+1/-1", "above_valence_band_eV": 1.36, "below_conduction_band_eV": 0.05}]}}}, "agreement": "The functionals r²SCAN+rVV10, HSE06 and DD-RSH-CAM agree that this defect can turn positive (a donor level) or negative (an acceptor level), and that it is stable at a charge of +1 and −1. A level counts here however deep it is, and needn't dope the crystal. Further charges may be stable in HSE06 and DD-RSH-CAM. The one level that can be compared is (+1/−1): r²SCAN+rVV10, HSE06 and DD-RSH-CAM put it 91%, 95% and 96% of the way up their gaps, and differ by 5% of the gap. These results aren't independent: the hybrids start from r²SCAN+rVV10's structures and spins, or from each other's, and try no other charge, and r²SCAN+rVV10 takes HSE06's band edges.", "formation_energy_from_the_elements_in_mid_gap": {"about": "The guest comes from its element at 0 K, and any atom that it replaces returns to its own, so no compound limits their chemical potentials. The Fermi level is in the middle of HSE06's gap, and each method has its own lowest charge there. The elements have r²SCAN's structures and magnetic orders in each method, but for weak moments and moves worth under 0.05 eV, and any change that r²SCAN found in a larger supercell is added in each. Unless it's noted otherwise, the r²SCAN and rev-vdW-DF2 values are VASP's, shifted by our DFT code's difference from it on single points in r²SCAN. The HSE06 value comes from the same code and supercells as its levels, with no dispersion forces. The rev-vdW-DF2 value comes from single points in VASP on r²SCAN's structures and spins, at each charge within 0.5 eV of the lowest in r²SCAN. HSE06's and rev-vdW-DF2's formation energies haven't been checked against measurements.", "r²SCAN+rVV10": {"program": "VASP, shifted towards our DFT code", "charge": 1, "energy_eV": 0.38}, "HSE06": {"program": "our DFT code", "charge": 1, "energy_eV": 0.34, "by_charge_with_fermi_level_at_valence_band_top_eV": {"+1": -0.39, "−1": 2.39}}, "rev-vdW-DF2": {"program": "VASP, shifted towards our DFT code", "charge": 1, "energy_eV": 0.24}, "agreement": {"on_the_sign": "they agree", "spread_eV": 0.14, "spread_as_percent_of_the_mean_size": 44}}, "explaining_quantities": {"about": "These are for the first supercell, and the charges that came out stable, except those whose energy is only an estimate. Each functional relaxes from the last one's structure, and stops once it's predicted to gain under 8 meV more (16 in r²SCAN, after its first step), so distances may be a few hundredths of an Å off its own minimum, or still the last one's. One k-point can split bonds that should be equal, by as much as 6% for a soft centre in a narrow gap, and so a splitting of that size doesn't show a real distortion. A guest's move off its site may be false too. Orbitals are Kohn–Sham ones at the supercell's one k-point, which misses the band edges, and count from that functional's own valence-band top with no correction for the cell's charge, so they aren't transition levels. The nearest atoms needn't all be bonded.", "host_band_edges_on_r²SCAN+rVV10's_structure_with_the_mean_potentials_aligned": {"r²SCAN+rVV10": {"valence_band_top_eV": 0.0, "conduction_band_bottom_eV": 1.1}, "HSE06": {"valence_band_top_eV": -0.16, "conduction_band_bottom_eV": 1.3}}, "host_static_permittivity_in_r²SCAN_principal_values": [17.0, 17.6, 21.9], "r²SCAN+rVV10": {"moments_and_shares": "within VASP's atomic spheres", "nearest_atoms_of_the_replaced_atom_Å": {"Ge": [2.54, 2.55, 2.59]}, "by_charge": {"+1": {"nearest_atoms_Å": {"Ge": [2.65, 2.67, 3.24]}, "guest_off_its_site_Å": 0.09, "largest_move_of_a_host_atom_Å": 0.67, "the_cell's_moment_μB": 0, "highest_filled_orbital": {"eV": -0.2, "percent_on_the_guest": 1}, "lowest_empty_orbital": {"eV": 1.19, "percent_on_the_guest": 1}}, "-1": {"nearest_atoms_Å": {"Ge": [2.63, 3.25, 3.26]}, "guest_off_its_site_Å": 0.07, "largest_move_of_a_host_atom_Å": 1.23, "the_cell's_moment_μB": 0, "highest_filled_orbital": {"eV": 0.19, "percent_on_the_guest": 2}, "lowest_empty_orbital": {"eV": 1.23, "percent_on_the_guest": 0}}}}, "HSE06": {"moments_and_shares": "Hirshfeld's and Voronoi's, in our DFT code", "nearest_atoms_of_the_replaced_atom_Å": {"Ge": [2.54, 2.54, 2.57]}, "by_charge": {"+1": {"nearest_atoms_Å": {"Ge": [2.64, 2.66, 3.26]}, "guest_off_its_site_Å": 0.11, "largest_move_of_a_host_atom_Å": 0.68, "the_cell's_moment_μB": 0, "highest_filled_orbital": {"eV": -0.2, "percent_on_the_guest": 1}, "lowest_empty_orbital": {"eV": 1.56, "percent_on_the_guest": 1}}, "-1": {"nearest_atoms_Å": {"Ge": [2.62, 3.23, 3.26]}, "guest_off_its_site_Å": 0.06, "largest_move_of_a_host_atom_Å": 1.24, "the_cell's_moment_μB": 0, "highest_filled_orbital": {"eV": 0.21, "percent_on_the_guest": 2}, "lowest_empty_orbital": {"eV": 1.6, "percent_on_the_guest": 1}}}}, "DD-RSH-CAM": {"moments_and_shares": "Hirshfeld's and Voronoi's, in our DFT code", "nearest_atoms_of_the_replaced_atom_Å": {"Ge": [2.55, 2.55, 2.58]}, "by_charge": {"+1": {"nearest_atoms_Å": {"Ge": [2.64, 2.66, 3.27]}, "guest_off_its_site_Å": 0.11, "largest_move_of_a_host_atom_Å": 0.68, "the_cell's_moment_μB": 0, "highest_filled_orbital": {"eV": -0.18, "percent_on_the_guest": 1}, "lowest_empty_orbital": {"eV": 1.52, "percent_on_the_guest": 1}}, "-1": {"nearest_atoms_Å": {"Ge": [2.63, 3.24, 3.26]}, "guest_off_its_site_Å": 0.06, "largest_move_of_a_host_atom_Å": 1.21, "the_cell's_moment_μB": 0, "highest_filled_orbital": {"eV": 0.23, "percent_on_the_guest": 2}, "lowest_empty_orbital": {"eV": 1.56, "percent_on_the_guest": 1}}}}}, "structure": {"host": {"relaxed_in": "r²SCAN+rVV10", "relaxed_by": "our DFT code", "cell": {"a": 5.879, "b": 5.879, "c": 11.485, "alpha": 101.76, "beta": 102.22, "gamma": 100.71}, "sites": [["Ge", "2i", 0.1277, 0.246, 0.1248], ["Ge", "2i", 0.2418, 0.616, 0.6208], ["Ge", "2i", 0.2437, 0.8702, 0.3798], ["Ge", "2i", 0.3627, 0.2547, 0.8678], ["Se", "2i", 0.2075, 0.697, 0.1512], ["Se", "2i", 0.2975, 0.8064, 0.8498], ["Se", "2i", 0.3033, 0.2989, 0.3545], ["S", "2i", 0.1889, 0.2112, 0.6502]], "starting_structure": "an ordered model of a disordered alloy, made by putting other elements into a structure from the Materials Project or the Crystallography Open Database and relaxing it with the learned potential PET-OMat"}, "defect_in_r²SCAN+rVV10": {"supercell_vectors_Å": [[-11.759, 0.017, -0.021], [3.539, -2.952, -10.849], [-3.71, -11.548, 0.007]], "the_16_nearest_atoms_from_the_guest_by_charge_Å": {"+1": [["Ge", -2.6, -0.44, 0.3], ["Ge", -0.14, 2.66, 0.2], ["Ge", 0.74, -0.78, -3.06], ["Ge", 1.04, -3.32, 0.21], ["Ge", 3.46, -0.54, 0.37], ["S", -0.56, 2.82, -2.16], ["Se", -2.85, -0.12, -2.2], ["Ge", 1.44, -1.25, 3.12], ["Se", 2.38, 2.82, 0.02], ["Se", -2.35, -2.94, 0.0], ["Se", 3.08, -0.16, -2.17], ["Se", 1.26, 1.29, 3.32], ["S", 0.6, -3.05, -2.2], ["Se", -1.08, -1.58, 3.31], ["Ge", -2.14, 1.69, 2.97], ["Se", -3.47, 2.79, 0.02]], "-1": [["Ge", -0.16, 2.62, 0.21], ["Ge", 3.21, -0.35, 0.32], ["Ge", 0.71, -0.72, -3.1], ["Ge", 0.98, -3.18, 0.21], ["Ge", -2.46, 1.27, 1.93], ["Ge", -3.43, -0.73, 0.38], ["S", -0.56, 2.76, -2.17], ["Se", -2.98, -0.11, -2.04], ["Ge", 1.33, -1.17, 3.16], ["Se", 2.37, 2.87, 0.07], ["Se", 3.04, -0.06, -2.21], ["Se", -2.15, -3.08, 0.13], ["S", 0.61, -3.0, -2.19], ["Se", 1.2, 1.35, 3.39], ["Se", -1.18, -1.44, 3.4], ["Ge", -1.81, -3.32, -2.36]]}}}, "notes": {"on all the methods": ["Charges from +1 to −1 were calculated, in a supercell of 64 atoms whose images lie 11.8 Å apart. There, at one mean-value k-point, away from Γ, VASP relaxed 55 defect structures with PBEsol, and then, with r²SCAN+rVV10, the best at each charge that the defect held. A relaxation stops, often at its first step in the second functional, once it is predicted to gain under 4 meV more in the first or 8 meV in the second (16 after its first step), and that gain is counted. One that runs out of steps may have up to 50 meV left. The size correction (after Kumagai and Oba) uses a static permittivity of 17 to 22 by axis. Of the structures in PBEsol, 16 began from random distortions on the reported site, at charges of +1 and −1, and eleven of these came to no usable end. Where PBEsol left other forms near the best there, the lowest few were relaxed in r²SCAN+rVV10 too. Last, two in PBEsol began from the best structure of a nearby charge. That stage found no clearly lower state that is counted. Since the first supercell's size can decide between close structures, one more of them, at a charge of −1, was relaxed in r²SCAN+rVV10 in a larger one too. That gave no usable energy. Each of three sites of Se had its own search through the charges. The numbers here are for the site Se2, on which the defect costs least in r²SCAN+rVV10, to within 0.05 eV, at a charge of −1.", "At a charge of −1 the extra electrons spread widely from each of the search's usual starting structures that settled in PBEsol, whose conduction band lies too low. So four distorted starting structures were relaxed again at a k-point where that band lies 0.48 eV higher. The lowest structure that kept those electrons localised was relaxed in r²SCAN+rVV10 at the usual k-point, and kept them there too.", "The levels on the other sites are only for information, and are from r²SCAN+rVV10's energies in the first supercell, counted from HSE06's valence-band top. On Se3 it costs as much in mid-gap, and has (+1/0) shallow, about 0.011 eV from the conduction-band bottom by a hydrogen-like model. On Se1 it costs 0.06 eV more in mid-gap, and has (+1/0) shallow, about 0.011 eV from the conduction-band bottom by a hydrogen-like model.", "Only the nearest neighbours are listed, so longer bonds may be left out.", "An element's sites are numbered in the order in which the structure lists them.", "Every value leaves out spin–orbit coupling, which in r²SCAN+rVV10 hardly changes the host's gap.", "The host was relaxed with its symmetry kept. On a coarser k-mesh that both codes took, VASP's gap with the supercell's PAW files differs from our DFT code's in HSE06 by −0.006 eV (−0.4%), and in DD-RSH-CAM by +0.026 eV (+1.8%).", "DD-RSH-CAM's share of exact exchange comes from the electronic permittivity in r²SCAN, and wasn't made self-consistent. Fitted to the screening in the random-phase approximation on r²SCAN's bands, its inverse range is 1.24 Å⁻¹.", "The search can still miss a lower structure. In 91 settled defects of a random sample, twelve further random starting structures at each charge that they held lowered the least energy at some Fermi level by over 0.1 eV in 11, in r²SCAN's first supercell. The median of those falls was 0.4 eV (17% of the gap), and the largest 1.9 eV. Counting unstable charges too, 27 of 424 states fell by over 0.1 eV. This record's values include no such further random structures.", "To scale any error here, 0.1 eV is 6.9% of this crystal's gap in HSE06. The tests and other runs of ours that the methods' notes cite mostly used earlier builds of the programs."], "on r²SCAN+rVV10": ["Aligned by the mean electrostatic potential, HSE06's valence-band top lies 0.16 eV below r²SCAN+rVV10's, and its conduction-band bottom 0.19 eV above r²SCAN+rVV10's, whose gap is 1.10 eV with the supercell's settings. Unless it is said below, a deep level stays put while those edges move, so its depth changes by that edge's shift.", "With r²SCAN+rVV10, VASP also relaxed the states that are stable or nearly so in a larger supercell, of 144 atoms whose images lie 15.6 Å apart, and corrected them likewise. That changed their energies by +0.01 eV at +1 and +0.27 eV at −1. In that cell they and the perfect crystal were last relaxed with four k-points in place of one, which by itself changed their energies by up to 0.02 eV. The results include those changes, while the structures are the first cell's. Any other charge takes the change of the nearest one that was repeated. Counting from the valence-band top, the first cell alone gave (+1/−1) at 1.20 eV. A still larger cell might move (+1/−1) by up to as much again, either way.", "The level (+1/−1) takes more than one electron at once (negative U), and there the charge 0 lies 0.11 eV higher by a hydrogen-like estimate.", "At a charge of +1, it has 2 Ge at 2.66 Å, where Se had 3 Ge at 2.55 Å (of which 1 Ge is now 3.24 Å away). At a charge of −1, it has 1 Ge at 2.63 Å, where Se had 3 Ge at 2.55 Å (of which 2 Ge are now 3.26 to 3.53 Å away), and 2 Ge atoms have moved 1.0 to 1.2 Å off their sites.", "These energies put the crystal 31 meV per atom above its competing phases of other formulas, so it is taken as level with them, which narrows the chemical potentials' range or fixes them.", "Br₂ is taken as no richer than at 1000 K and 1 bar, and all else is at 0 K.", "The chemical potentials rest on energies at 0 K in r²SCAN+rVV10, by our DFT code, of the elements, the host and any competing phases, each relaxed within its symmetry and searched for lower magnetic states in small cells. Those phases were picked from lists of known and predicted crystals by earlier calculations and learned potentials' estimates, so one may have been missed. Unmeasured cells that seem to be only the host with a little of the guest weren't counted."], "on HSE06": ["Our DFT code then relaxed the perfect cell and two of the defect's structures in HSE06, on the same lattice but without dispersion forces. The perfect cell's atoms moved by up to 0.02 Å, which gained 0.02 eV, and the defect's structures were given the same moves beforehand. The valence-band top and the gap of 1.47 eV are HSE06's by our DFT code for the crystal's own cell, whose atoms were relaxed likewise, but on a k-mesh and with its symmetry kept. That widened the gap by 0.01 eV.", "At each structure's end our DFT code searched for a lower electronic state, with the net spin free. The atoms were held in that search, so it can miss a state that is lower only once they have moved. For the states that count it found none more than 0.03 eV lower.", "With r²SCAN+rVV10, VASP also relaxed the states that are stable or nearly so in a larger supercell, of 144 atoms whose images lie 15.6 Å apart, and corrected them likewise. That changed their energies by +0.01 eV at +1 and +0.27 eV at −1. In that cell they and the perfect crystal were last relaxed with four k-points in place of one, which by itself changed their energies by up to 0.02 eV. HSE06 wasn't run in that cell, and its energies at those charges are given the same changes. A still larger cell might move a level by up to as much again, either way. Any other charge takes the change of the nearest one that was repeated.", "As the Fermi level rises through the gap, the defect's charge goes from +1 to −1. (+1/−1) lies 1.39 eV above the valence-band top and 0.08 eV below the conduction-band bottom. It takes more than one electron at once, but there the charge 0 lies 0.06 eV higher by a hydrogen-like estimate, so near that a negative U isn't shown.", "Counting from the valence-band top, the study from r²SCAN+rVV10's energies, in HSE06's gap of 1.46 eV on r²SCAN's structure, has (+1/−1) at 1.33 eV.", "At a charge of +1, it has 2 Ge at 2.65 Å, where Se had 3 Ge at 2.55 Å (of which 1 Ge is now 3.26 Å away). At a charge of −1, it has 1 Ge at 2.62 Å, where Se had 3 Ge at 2.55 Å (of which 2 Ge are now 3.26 to 3.53 Å away), and 2 Ge atoms have moved 1.0 to 1.2 Å off their sites.", "The defect's own relaxation in HSE06 gained 0.02 eV at +1 and 0.05 eV at −1.", "The level (+1/−1) lies so near the conduction-band bottom that the charge −1 may not be stable."], "on DD-RSH-CAM": ["Our DFT code then relaxed the perfect cell and two of the defect's structures in DD-RSH-CAM, on the same lattice but without dispersion forces. The perfect cell's atoms moved by up to 0.02 Å, which gained 0.01 eV, and the defect's structures were given the same moves beforehand. The valence-band top and the gap of 1.41 eV are DD-RSH-CAM's by our DFT code for the crystal's own cell, whose atoms were relaxed likewise, but on a k-mesh and with its symmetry kept. That hardly changed the gap. DD-RSH-CAM's share of exact exchange falls from 100% at short range to 8% at long range, which is the inverse of the crystal's electronic permittivity, and is half way between at 0.4 Å.", "At each structure's end our DFT code searched for a lower electronic state, with the net spin free. The atoms were held in that search, so it can miss a state that is lower only once they have moved. For the states that count it found none more than 0.03 eV lower.", "With r²SCAN+rVV10, VASP also relaxed the states that are stable or nearly so in a larger supercell, of 144 atoms whose images lie 15.6 Å apart, and corrected them likewise. That changed their energies by +0.01 eV at +1 and +0.27 eV at −1. In that cell they and the perfect crystal were last relaxed with four k-points in place of one, which by itself changed their energies by up to 0.02 eV. DD-RSH-CAM wasn't run in that cell, and its energies at those charges are given the same changes. A still larger cell might move a level by up to as much again, either way. Any other charge takes the change of the nearest one that was repeated.", "As the Fermi level rises through the gap, the defect's charge goes from +1 to −1. (+1/−1) lies 1.36 eV above the valence-band top and 0.05 eV below the conduction-band bottom. It takes more than one electron at once, but there the charge 0 lies 0.04 eV higher by a hydrogen-like estimate, so near that a negative U isn't shown.", "Counting from the valence-band top, the study from r²SCAN+rVV10's energies, in HSE06's gap of 1.5 eV, has (+1/−1) at 1.33 eV. That puts (+1/−1) 0.13 eV below HSE06's conduction-band bottom.", "At a charge of +1, it has 2 Ge at 2.65 Å, where Se had 3 Ge at 2.56 Å (of which 1 Ge is now 3.27 Å away). At a charge of −1, it has 1 Ge at 2.63 Å, where Se had 3 Ge at 2.56 Å (of which 2 Ge are now 3.26 to 3.53 Å away), and 2 Ge atoms have moved 1.0 to 1.2 Å off their sites.", "The defect's own relaxation in DD-RSH-CAM gained 0.02 eV at +1 and 0.04 eV at −1.", "The level (+1/−1) lies so near the conduction-band bottom that the charge −1 may not be stable."]}, "run_times": ["HSE06 single point, with a search for lower states, in our DFT code (64 atoms): 206 s on 8 vCPUs (AMD EPYC).", "HSE06 relaxation, with a search for lower states, in our DFT code, 3 runs (64 atoms): 131 to 616 s each on 8 vCPUs (AMD EPYC, Intel Xeon).", "HSE06 band edges of the host in our DFT code (16 atoms): 18 s on 16 vCPUs (AMD EPYC).", "HSE06 relaxation of the host's own cell in our DFT code (16 atoms): 236 s on 8 vCPUs (Intel Xeon).", "HSE06 band edges of the host in our DFT code (16 atoms): 35 s on 8 vCPUs (AMD EPYC).", "DD-RSH-CAM single point, with a search for lower states, in our DFT code (64 atoms): 311 s on 8 vCPUs (AMD EPYC).", "DD-RSH-CAM relaxation, with a search for lower states, in our DFT code, 3 runs (64 atoms): 286 to 3,357 s each on 8 vCPUs (AMD EPYC, Intel Xeon).", "DD-RSH-CAM band edges of the host in our DFT code (16 atoms): 32 s on 16 vCPUs (AMD EPYC).", "DD-RSH-CAM relaxation of the host's own cell in our DFT code (16 atoms): 495 s on 8 vCPUs (Intel Xeon).", "DD-RSH-CAM band edges of the host in our DFT code (16 atoms): 177 s on 8 vCPUs (Intel Xeon).", "HSE06 single point of a reference in our DFT code, 2 runs (3 to 4 atoms): 9 to 17 s each on 8 vCPUs (AMD EPYC).", "r²SCAN+rVV10 single point, with a search for lower states, in our DFT code, 3 runs (64 atoms): 57 to 227 s each on 8 vCPUs (AMD EPYC, Intel Xeon).", "r²SCAN+rVV10 single point of a reference in our DFT code, 2 runs (3 to 4 atoms): 3 s each on 8 vCPUs (AMD EPYC)."]}